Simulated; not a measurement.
{"film": "amorphous InGaZnO₄ of low density (4.75 g/cm³)", "defect": "an oxygen vacancy", "series": "Oxygen vacancies in amorphous InGaZnO₄ of low density (4.75 g/cm³), from site to site", "method": "Plane-wave PAW DFT in our DFT code, at the one k-point (¼, ¼, ¼) and at the film's own fixed lattice. r²SCAN found the structures, with the middle of a smooth cutoff at 330 eV in the searches and then at 540 eV. HSE06, DD-PBE0 and HISS are single points at those structures, at 510 eV. DD-PBE0 has 1/ε∞ = 0.337 of exact exchange, by the film's calculated ε∞, and HISS is a double range-separated hybrid. An even number of electrons was relaxed without spin, and then tested for a lower magnetic state in r²SCAN, but in the hybrids only at saddles with a narrow gap. \"HSE06, relaxed\" is no single point, but has each structure converged again in HSE06. At each charge DFT relaxed starting structures about the site, and for a full shell that stayed there a learned potential proposed more. The lowest form at the site was taken, which needn't be the lowest in the cell. Where hops were searched, it then settled, step by step, into any lower minimum that it reaches with its electrons kept, either over less than 0.2 eV or, if that minimum is no hop away, by a way no higher than its lowest hop. Values are for the settled form unless they say otherwise. A vacancy lies at that O site of the perfect film which is left over when all O are matched to those by the least movement, so it can move while trapped electrons stay on some of the same metals. An ionised one often settles at another site, and its main level then includes that move. Annealing, which wasn't done, would let an ionised one find lower sites and the glass close up further about it, and so raise its levels. A formation energy has the Fermi level at the conduction edge, counts O from ½O₂ and H from ½H₂ at rest, and has Kumagai and Oba's correction for a charge's images. A level (q/q′) is the Fermi level at which those charges tie. Levels are counted from the same method's conduction edge in the perfect cell, with its atoms at rest, so a negative one is in the gap and a positive one in the band. That edge is at Γ, from a 2×2×2 mesh. Electrons that spread over more than a quarter of the atoms are the band's, and give no value. Atoms' shares and charges, lengths and harmonic wavenumbers are r²SCAN's. A free energy adds the ideal gas and three modes for each atom that comes or goes, and no other change in the film's vibrations or edges. To see whether the glass itself had relaxed, each full shell's form was undone, with any missing O put back in the best of up to 25 holes. A form one hop away wasn't, and may include such a gain. It's the end of one of the lowest few hops, and others may end lower. In, Ga and Zn count as bonded to O within 2.65, 2.35 and 2.5 Å, and to H within 2.45, 2.2 and 2.25. A bond to O is broken or made if it passes that by 0.15 Å on both sides. Coordinates are in Å from the O, the vacant site, the H or the middle of two H.", "film's_making": "The film is modelled by 8 cubic, periodic and stoichiometric cells of 168 atoms, with no surface and no hydrogen of their own. A learned potential cooled each from a melt, at 10 K/ps from 1,900 to 700 K, in a swollen box that it then released, which left it less dense, with wider voids. r²SCAN relaxed the cells to zero pressure, though a cube keeps a shear stress of about 1 GPa, and aged them: it put a vacancy (neutral, and +2) or a proton at each O, or a hydride beside each metal atom, relaxed, undid that and relaxed again, and kept any form that was over 0.04 eV lower with no O–O or metal–metal bond. A wider search can still find lower ones. A sputtered or ALD film isn't made so, and its structure may differ.", "known_errors": "At 34 sites r²SCAN's search was repeated with twice the effort and another seed. Of their 60 forms, 49 kept their energy within 0.05 eV. Seven came out lower, by up to 0.4 eV (about 30% of r²SCAN's gap), and four higher, by up to 0.75. Forms in five compositions were relaxed again in cells eight times as large, in r²SCAN at the lower cutoff and with no new search. Some bare vacancies then gave their electrons to the band, and fell by 0.4 to 1.5 eV (30% of r²SCAN's gap or more), so the small cell can hold forms that a film wouldn't. They were all three neutral ones whose filled level lay within 0.3 eV of the conduction edge, three of 13 from there to 0.7, and seven of nine at +1 within 0.6, but none of 13 deeper forms. With electrons kept at the defect, 39 levels moved by 0.05 eV (root mean square; 4% of that gap), and 81 formation energies by 0.06, but 20 others, in which more than five atoms move over 0.5 Å, by 0.18 (15%). At the same structures, 16 r²SCAN levels differed in VASP by 0.04 eV, and 40 formation energies by 0.07 (root mean squares; 3 and 5% of the gap). From each method's conduction edge, 29 levels lay on average 0.57 eV higher in r²SCAN than in the RPA with G₀W₀'s edge, and 0.40 higher in HSE06 (19 and 14% of G₀W₀'s gap). DD-PBE0's and HISS's differed from the RPA's by 2 and 5% of it (root mean squares), though their gaps are 17% wider. Where the ionised vacancy barely stays at its site, how far it settles depends on the search. ", "lab_check": "We found no measured thermodynamic level or formation energy of this defect in an amorphous film, so those and their trends with composition are unchecked. In crystalline ZnO, each method makes the vacancy deep, with no stable +1 charge, as is observed. Its filled level's depth there was 32% (1.0 eV) less than its absorption peak's energy in HSE06, which misses our bar of 0.8 eV, and 9 to 11% less in DD-PBE0 and HISS. With no bar set, 53 neutral vacancies' filled levels in amorphous InGaZnO₄ were compared with the mean optical depths of states in two sorts of transistor, which were put down to vacancies only by comparison with DFT. On average HSE06's were 17 and 31% too shallow, DD-PBE0's 36 and 13% too deep, and HISS's within 15%. HSE06's gap of amorphous InGaZnO₄ is 21% under measured ones, and DD-PBE0's and HISS's are 8 to 9% over.", "cell": {"atoms": "In24 Ga24 Zn24 O96", "side_Å": 13.84, "film's_density_g/cm³": 4.75}, "site": "cell 6, site 164 (In3), an O that was chosen at random, apart from its cell's others", "that_O_in_the_perfect_film": {"its_metals_(and_how_many_O_each_has)": "In at 2.08 Å (5 O), In at 2.09 Å (6 O), In at 2.12 Å (5 O)", "Bader_charge_e": -1.26, "electron's_potential_energy_over_the_mean_at_O_eV": 0.51, "atoms_within_3.5_Å_xyz": "O 0.00 0.00 0.00; In 1.05 1.64 -0.73; In 0.38 -0.72 1.93; In -1.90 0.78 0.53; O -0.98 2.55 -0.43; O -1.19 0.70 2.50; O 2.68 0.35 1.18; O -0.28 -2.85 -0.92; O -1.24 -2.14 1.98; Ga 1.51 -2.81 -0.25; O 0.32 1.64 -2.79; O 1.76 -2.31 1.47; O -3.34 -0.18 -0.59; O -0.90 -1.03 -3.13; O 2.75 0.93 -1.83"}, "cell's_gap_eV": {"r²SCAN": 1.45, "HSE06": 2.57, "DD-PBE0": 4.1, "HISS": 3.4, "HSE06, relaxed": 2.64}, "calculated_static_permittivity_in_the_correction": 8.0, "charges": [{"charge": "+2", "starting_structures": "28", "film's_change": {"furthest_move": "O by 1.23 Å", "move_over_0.5_Å": "4 O, 1 Zn and 2 Ga", "bonds_broken": "1 In–O, 2 Ga–O and 1 Zn–O", "bonds_made": "2 In–O and 1 Ga–O"}, "atoms_within_3.5_Å_xyz": "O 1.72 0.21 0.42; In 0.49 -0.79 1.84; In -2.07 0.88 0.64; In 1.23 1.88 -0.75; O -0.02 -2.45 -0.70; O -0.89 2.41 -0.35; O -0.95 0.76 2.33; O -1.19 -2.07 1.86; O 0.34 1.65 -2.75; Ga 1.70 -2.85 -0.17; O -3.26 -0.17 -0.64; O -0.82 -1.02 -3.18; O 1.98 -2.38 1.58", "formation_energy_eV": {"r²SCAN": 3.81, "HSE06": 4.04, "DD-PBE0": 5.44, "HISS": 5.05, "HSE06, relaxed": 4.1}, "of_which_the_images'_correction_in_r²SCAN_eV": 0.45, "a_lower_form_one_hop_away": {"hop": "the vacancy moves", "barrier_in_r²SCAN_eV": 0.35, "formation_energy_eV": {"r²SCAN": 3.67, "HSE06": 3.85, "DD-PBE0": 5.19, "HISS": 4.75, "HSE06, relaxed": 3.9}}}, {"charge": "+1", "starting_structures": "4, of which 3 gave electrons to the conduction band", "trapped_electrons": {"of_the_highest_filled_level": "In with 4 O has 10% (and gains 0.18 e), In with 5 O has 6% (and gains 0.13 e), In with 5 O has 5% (and gains 0.10 e)", "closest_of_those_metals": "In–In at 3.26 Å, against 3.07 in the perfect film"}, "film's_change": {"furthest_move": "In by 0.46 Å"}, "trapped_electrons'_Kohn–Sham_level_eV": {"r²SCAN": -0.38, "HSE06": -0.65, "DD-PBE0": -1.67, "HISS": -0.83, "HSE06, relaxed": -0.84}, "formation_energy_eV": {"r²SCAN": 3.86, "HSE06": 3.99, "DD-PBE0": 4.86, "HISS": 4.87, "HSE06, relaxed": 4.0}, "of_which_the_images'_correction_in_r²SCAN_eV": 0.17}, {"charge": "0", "starting_structures": "28, of which 5 gave electrons to the conduction band", "trapped_electrons": {"of_the_highest_filled_level": "In with 4 O has 19% (and gains 0.58 e), In with 5 O has 12% (and gains 0.38 e)", "closest_of_those_metals": "In–In at 3.14 Å, against 3.61 in the perfect film"}, "film's_change": {"furthest_move": "In by 0.32 Å"}, "atoms_within_3.5_Å_xyz": "In 0.95 1.37 -0.57; In 0.40 -0.62 1.79; In -2.02 0.82 0.64; O -1.06 2.46 -0.38; O -1.18 0.72 2.52; O -0.27 -2.76 -0.92; O 2.70 0.34 1.16; O -1.23 -2.07 1.92; O 0.33 1.63 -2.71; O 1.74 -2.27 1.43; Ga 1.54 -2.84 -0.28; O -0.90 -1.00 -3.10; O 2.72 0.89 -1.81; O -3.34 -0.19 -0.57", "trapped_electrons'_Kohn–Sham_level_eV": {"r²SCAN": -0.82, "HSE06": -1.37, "DD-PBE0": -2.6, "HISS": -1.78, "HSE06, relaxed": -1.48}, "formation_energy_eV": {"r²SCAN": 3.56, "HSE06": 3.37, "DD-PBE0": 3.54, "HISS": 3.83, "HSE06, relaxed": 3.37}}], "level_(+2/0)_from_the_conduction_edge_eV": {"r²SCAN": -0.13, "HSE06": -0.34, "DD-PBE0": -0.95, "HISS": -0.61, "HSE06, relaxed": -0.37}, "that_level_with_the_lower_forms_one_hop_away_eV": {"r²SCAN": -0.06, "HSE06": -0.24, "DD-PBE0": -0.83, "HISS": -0.46, "HSE06, relaxed": -0.27}, "stable_charge_at_the_conduction_edge,_before_any_hop": {"r²SCAN": "0", "HSE06": "0", "DD-PBE0": "0", "HISS": "0", "HSE06, relaxed": "0"}, "those_methods_agree_on_it": true, "levels_with_every_charge_at_the_chosen_site_eV": {"(+2/+1)": {"r²SCAN": 0.05, "HSE06": -0.06, "DD-PBE0": -0.58, "HISS": -0.17, "HSE06, relaxed": -0.1}, "(+1/0)": {"r²SCAN": -0.3, "HSE06": -0.62, "DD-PBE0": -1.32, "HISS": -1.05, "HSE06, relaxed": -0.63}}, "correlation_energy_U_there,_the_second_electron's_level_less_the_first's_eV": {"r²SCAN": -0.35, "HSE06": -0.56, "DD-PBE0": -0.74, "HISS": -0.87, "HSE06, relaxed": -0.53}, "notes": ["At charge +2, it settled further once its search was pooled with another in this cell.", "At charge +2, the film doesn't go back once the defect is undone, but in r²SCAN stays 0.08 eV over where it began.", "At charge +1, in r²SCAN, the highest filled level lies over the conduction edge or within 0.6 eV of it, so in a larger cell the band may take its electrons."], "note_on_the_runs": "A run of rough relaxations has up to four, with the time of all and the steps of the longest.", "run_times": ["rough r²SCAN relaxations of a search, in our DFT code, 28 runs (167 to 168 atoms): 52 to 762 s each on 8 vCPUs (AMD EPYC, Intel Xeon).", "relaxations with a learned potential, and not DFT, 2 runs (167 atoms): 6 to 7 s each on one shared H100.", "rough r²SCAN relaxations of a search, in our DFT code, 8 runs (167 to 168 atoms): 205 to 1,344 s each on 4 vCPUs (AMD EPYC, AMD EPYC 9755, Intel Xeon).", "r²SCAN relaxation and single point, in our DFT code, 5 runs (167 to 168 atoms): 225 to 418 s each on 8 vCPUs (AMD EPYC, AMD EPYC 9755, Intel Xeon).", "single points in HSE06, DD-PBE0, HISS, with the search for lower states, in our DFT code (167 atoms): 42 s on one H100.", "HSE06 relaxation and single point, in our DFT code, 2 runs (167 to 168 atoms): 22 to 25 s each on one H100.", "single points in HSE06, DD-PBE0, HISS, with the search for lower states, in our DFT code, 3 runs (167 to 168 atoms): 49 to 142 s each on one H200.", "HSE06 relaxation and single point, in our DFT code, 2 runs (167 atoms): 33 to 77 s each on one H200.", "the molecule O₂ in each method, in our DFT code (2 atoms): 75 s on one H200.", "r²SCAN force constants by finite differences, in our DFT code (168 atoms): 323 s on 8 vCPUs (AMD EPYC).", "single points in r²SCAN, HSE06, DD-PBE0, HISS, with the search for lower states, in our DFT code (168 atoms): 139 s on one H200.", "single points in HSE06, with the search for lower states, in our DFT code (168 atoms): 41 s on one H200."]}